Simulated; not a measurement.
{"material": "amorphous Nb₃₄Te₆₆ oxide", "family": "optical oxide films and glasses", "design": {"base": "Te", "second": "Nb", "second_percent": 34, "third": null, "third_percent": 0, "fourth": null, "fourth_percent": 0}, "nominal_atomic_percent": {"Nb": 10.73, "O": 68.45, "Te": 20.82}, "method": "One cell of this glass, which learned potentials quenched from the melt and DFT then relaxed. One cell's values scatter about the glass's. Springs kept the hot anions from pairing. So fast a quench leaves more disorder than a real glass has, and the composition may really crystallise or unmix. VASP then calculated the cells in r²SCAN+rVV10 at one k-point, without spin. A cell counts as relaxed if no force is over 0.15 eV/Å. A learned potential proposes how the ions follow a strain or a field, and directions in which it slides are pinned. That can leave one cell's modulus a fifth too high. The moduli are Voigt's averages, an upper bound. Neighbours are counted within 1.32 times the cation's usual distance to its three nearest anions, and their means are over the cations. The mean bond length averages each kind of bond's median. The formation energy is from the elements' crystals and molecules, whose runs had their own cutoff and k-meshes, with no correction. The electrons' responses are plain r²SCAN's. The spectrum is of independent electrons on a finer mesh, with the empty bands raised by HSE06's shift. Tauc's line is fitted where α is 30,000 to 200,000 per cm, and no gap is given where it ends well below the cells' lowest transitions. The index is at 633 nm, from ε∞ in a finite field, with that spectrum's dispersion.", "check_against_measurements": {"summary": "Against measurements on dense films and bulk glasses of oxides and oxynitrides, this method's mean error, and its root-mean-square error in a change, were: density 1% low and 5% (45 cases); Young's modulus 18% low and 21% (29 cases); index 1% high and 3% (34 cases); dielectric constant κ 3% low and 37% (76 cases); Tauc gap 13% low and 23% (31 cases, and 1 with no value). Over amorphous materials of all sorts, they were 1% high and 2% for 50 bond lengths, and 1% high and 13% for 53 coordination numbers. No formation energy or thermal conductivity was compared.", "properties": {"density": {"bar": "met", "least_change_taken_as_resolved": "12%"}, "Young's modulus": {"bar": "missed, with an error in a change of 21% (23% among films), against a bar of 11% and 64% for predicting no change", "least_change_taken_as_resolved": "26%"}, "refractive index": {"bar": "missed, with an error in a change of 4.1% among films, against a bar of 3.5% and 19% for predicting no change", "least_change_taken_as_resolved": "7%"}, "dielectric constant κ": {"bar": "missed, with an error in a change of 37% (45% among films), against a bar of 15% and 90% for predicting no change", "least_change_taken_as_resolved": "57%"}, "Tauc gap": {"bar": "missed, with an error in a change of 23%, against a bar of 9% and 39% for predicting no change", "least_change_taken_as_resolved": "26%"}, "mean bond length": {"bar": "missed, with an error in a change of 2.7% among films, against a bar of 2% and 22% for predicting no change", "least_change_taken_as_resolved": "4%"}, "mean coordination number": {"bar": "missed, with an error in a change of 13% (15% among films), against a bar of 10% and 69% for predicting no change", "least_change_taken_as_resolved": "17%"}}}, "atoms_in_the_cell": {"Nb": 12, "O": 70, "Te": 20}, "density_g_per_cm3": 5.008, "youngs_modulus_gpa": 47.729, "mean_coordination": 4.531, "mean_bond_length_angstrom": 1.957, "formation_energy_ev_per_atom": -1.801, "static_dielectric_constant": 24.668, "refractive_index": 2.15, "tauc_gap_ev": 3.656, "bulk_modulus_gpa": 29.399, "shear_modulus_gpa": 19.411, "electronic_dielectric_constant": 4.354, "hse06_gap_between_levels_at_gamma_ev": 3.531, "failures": [], "structure_from_the_learned_potential": {"cubic_cell_side_angstrom": 11.538, "positions_angstrom": {"Nb": [[8.16, 6.403, 6.887], [0.535, 2.323, 3.43], [3.525, 8.401, 11.163], [8.093, 10.295, 2.083], [1.547, 5.959, 4.395], [7.557, 2.11, 0.356], [6.6, 0.711, 3.796], [10.486, 3.887, 8.153], [8.592, 5.828, 11.324], [6.977, 5.029, 2.491], [1.773, 10.307, 7.93], [7.139, 9.849, 6.522]], "O": [[2.921, 8.707, 9.186], [2.048, 6.345, 7.993], [1.856, 3.074, 2.165], [4.424, 4.836, 8.092], [6.181, 6.419, 3.573], [9.266, 2.792, 7.097], [1.29, 9.989, 2.749], [8.432, 0.081, 3.505], [4.219, 10.003, 11.344], [2.85, 2.791, 6.111], [7.704, 8.727, 3.209], [11.279, 1.009, 2.202], [3.335, 11.366, 8.466], [0.708, 1.532, 11.454], [7.651, 9.257, 0.532], [0.062, 9.373, 4.964], [0.35, 6.754, 5.798], [7.041, 10.85, 10.075], [0.416, 4.779, 9.502], [5.564, 2.937, 6.29], [9.212, 9.791, 9.492], [6.219, 11.02, 5.323], [3.496, 3.977, 0.406], [8.755, 9.798, 5.828], [9.541, 2.341, 0.402], [1.586, 1.221, 4.228], [7.525, 1.836, 10.025], [9.051, 7.508, 10.743], [3.078, 1.157, 10.771], [1.926, 8.302, 0.684], [4.999, 7.482, 9.87], [10.02, 10.197, 1.8], [2.352, 7.864, 4.206], [11.006, 2.342, 9.229], [4.584, 2.094, 8.511], [7.652, 4.042, 0.793], [7.927, 4.151, 3.668], [0.763, 11.397, 9.273], [2.481, 6.244, 10.704], [7.638, 1.86, 5.104], [6.478, 1.909, 2.185], [0.383, 8.873, 7.773], [10.534, 5.72, 0.245], [9.385, 4.276, 10.166], [0.015, 6.49, 3.095], [4.488, 7.194, 0.736], [1.341, 11.218, 6.509], [8.075, 0.359, 0.829], [0.316, 3.976, 7.0], [4.804, 1.561, 4.245], [0.816, 4.257, 4.266], [9.631, 5.64, 7.821], [6.864, 6.439, 0.735], [10.401, 2.421, 4.541], [5.256, 4.189, 2.233], [6.771, 5.146, 6.862], [7.735, 8.084, 7.573], [2.739, 5.633, 2.811], [7.638, 0.008, 7.587], [10.721, 3.887, 2.127], [8.831, 6.644, 5.254], [5.532, 2.385, 11.439], [6.215, 10.81, 2.606], [2.773, 5.399, 5.807], [2.973, 9.18, 6.679], [7.168, 5.703, 9.913], [6.107, 8.334, 5.494], [8.818, 6.034, 2.076], [5.465, 9.54, 7.917], [0.539, 10.386, 0.286]], "Te": [[7.644, 8.9, 10.201], [5.912, 8.275, 3.627], [4.541, 2.572, 1.523], [4.234, 1.537, 6.08], [4.232, 8.137, 7.785], [10.842, 8.238, 6.32], [1.033, 6.574, 9.581], [5.453, 5.955, 10.987], [1.964, 9.664, 4.54], [10.754, 0.288, 0.56], [10.065, 5.247, 3.353], [2.025, 4.776, 1.287], [8.528, 0.184, 9.265], [4.557, 0.587, 9.748], [10.782, 3.801, 11.519], [5.967, 3.73, 7.985], [9.335, 1.415, 5.707], [1.34, 1.617, 9.675], [0.304, 8.924, 1.492], [2.498, 4.399, 7.397]]}}, "structure_relaxed_by_dft": {"cubic_cell_side_angstrom": 11.665, "positions_angstrom": {"Nb": [[8.285, 6.614, 6.71], [0.473, 2.436, 3.555], [3.517, 8.55, 11.277], [8.259, 10.447, 2.07], [1.565, 5.997, 4.583], [7.579, 2.126, 0.395], [6.661, 0.605, 3.848], [10.575, 3.912, 8.206], [8.409, 5.538, 10.792], [7.211, 5.174, 2.411], [1.953, 10.459, 8.03], [7.3, 9.894, 6.628]], "O": [[2.995, 8.822, 9.28], [2.1, 6.301, 8.219], [1.807, 3.154, 2.261], [4.521, 4.912, 8.163], [6.265, 6.6, 3.367], [9.357, 2.936, 7.0], [1.554, 10.064, 2.863], [8.525, 0.051, 3.532], [4.203, 10.128, 11.536], [2.914, 2.742, 6.258], [7.865, 8.885, 3.195], [11.383, 1.254, 2.13], [3.522, 11.445, 8.605], [0.605, 1.646, 11.435], [8.185, 9.262, 0.495], [0.297, 9.504, 5.106], [0.498, 6.898, 6.05], [7.051, 10.873, 10.31], [0.167, 4.882, 9.677], [5.589, 3.151, 6.323], [9.199, 9.84, 9.578], [6.356, 10.825, 5.217], [3.495, 4.03, 0.567], [8.936, 10.037, 5.996], [9.6, 2.472, 0.299], [1.463, 1.27, 4.33], [7.487, 1.768, 10.228], [8.927, 7.238, 10.284], [3.031, 1.287, 10.772], [1.842, 8.442, 0.586], [4.94, 7.529, 9.996], [10.252, 10.487, 1.895], [2.454, 7.887, 4.322], [11.069, 2.317, 9.091], [4.696, 2.143, 8.623], [7.732, 4.108, 0.695], [7.844, 4.179, 3.69], [0.864, 11.556, 9.315], [2.377, 6.23, 10.899], [7.661, 1.717, 5.226], [6.581, 1.923, 2.24], [0.472, 9.072, 7.91], [10.078, 5.476, 0.185], [9.116, 4.29, 9.609], [11.586, 6.585, 3.454], [4.484, 7.349, 0.74], [1.644, 11.35, 6.561], [8.232, 0.394, 0.845], [0.432, 4.099, 7.17], [4.958, 1.471, 4.398], [0.846, 4.289, 4.443], [9.69, 5.766, 7.533], [6.901, 6.445, 0.357], [10.393, 2.395, 4.541], [5.404, 4.353, 2.193], [6.885, 5.375, 6.873], [7.992, 8.187, 7.655], [2.716, 5.684, 2.974], [7.526, 11.554, 7.783], [10.796, 4.009, 2.333], [9.121, 6.849, 5.032], [5.553, 2.439, 0.024], [6.374, 10.943, 2.491], [2.793, 5.402, 5.968], [3.045, 9.193, 6.781], [6.69, 5.416, 9.734], [6.616, 8.143, 5.58], [8.941, 6.197, 2.429], [5.561, 9.429, 7.932], [0.677, 10.681, 0.466]], "Te": [[7.72, 8.9, 10.369], [6.14, 8.402, 3.776], [4.668, 2.712, 1.693], [4.429, 1.648, 6.282], [4.265, 8.098, 7.925], [11.139, 8.416, 6.45], [0.988, 6.58, 9.716], [5.254, 5.987, 11.129], [2.198, 9.693, 4.69], [10.906, 0.324, 0.599], [10.038, 5.492, 3.792], [2.046, 4.843, 1.427], [8.464, 0.091, 9.432], [4.591, 0.72, 9.892], [10.908, 3.824, 0.462], [6.148, 3.976, 8.024], [9.413, 1.443, 5.803], [1.288, 1.686, 9.698], [0.428, 9.182, 1.627], [2.537, 4.384, 7.54]]}}, "run_times": ["melt and quench on the learned potential PET-MAD-S 1.6 (with VASP's single points, to correct its pressure), 6 runs (98 to 102 atoms): 7,329 to 10,074 s each on 4 vCPUs (AMD EPYC).", "r²SCAN+rVV10 relaxation in VASP, 6 runs (98 to 102 atoms): 715 to 2,397 s each on 16 vCPUs (AMD EPYC, Intel Xeon).", "r²SCAN response to a field in VASP, 4 runs (98 to 102 atoms): 2,043 to 2,975 s each on 16 vCPUs (AMD EPYC, Intel Xeon).", "r²SCAN+rVV10 force constants in VASP, 4 runs (98 to 102 atoms): 529 to 954 s each on 16 vCPUs (AMD EPYC, Intel Xeon).", "r²SCAN+rVV10 elastic constants in VASP, 6 runs (98 to 102 atoms): 858 to 1,390 s each on 16 vCPUs (AMD EPYC, Intel Xeon).", "HSE06 levels in VASP, 4 runs (98 to 102 atoms): 214 to 355 s each on 16 vCPUs (AMD EPYC, Intel Xeon).", "r²SCAN optical spectrum in VASP, 4 runs (98 to 102 atoms): 550 to 1,956 s each on 16 vCPUs (AMD EPYC, Intel Xeon)."]}